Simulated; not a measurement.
{"formula": "PbF4", "space_group": "I4/mmm", "property": "lattice thermal conductivity", "of": {"temperature_K": 600}, "method": {"name": "the phonons' Boltzmann equation with three-phonon, four-phonon and isotope scattering, and wave-like tunnelling between branches, on forces from r²SCAN+rVV10", "program": "The DFT code, phono3py 4.13 and FourPhonon 1.3, with our own scripts for the force constants", "known_error": "In our tests near 300 K, some in PBEsol, crystals that were too anharmonic for this method or had imaginary modes came out at 0.3 to 4 times the measured value."}, "notes": ["An element's sites are numbered in the order in which the structure lists them.", "Wavevectors q are in the reciprocal axes of the conventional cell.", "The vibrations are calculated without spin–orbit coupling, which can shift them with such heavy atoms.", "The remaining notes are on the crystal's structure and ground state.", "A real form can lie above another if it is made at high pressure or temperature. DFT can also misrank two forms, as r²SCAN puts rutile above anatase, and hcp Co above bcc.", "The gap of a halide in r²SCAN+rVV10 is typically 25 to 35% too narrow, by our tests."], "caution": "Some of these results are doubtful; see the notes after them.", "structure": {"cell": {"a": 4.276, "c": 7.72}, "sites": [["Pb", "2a", 0, 0, 0], ["F", "4c", 0, 0.5, 0], ["F", "4e", 0, 0, 0.2555]], "relaxed_in": "r²SCAN+rVV10", "starting_structure": "a measured one from the Crystallography Open Database"}, "values": {"conductivity_W_per_m_K": null}, "ground_state": {"method": "r²SCAN+rVV10", "program": "dft", "energy_above_hull_meV_per_atom": 33, "magnetic_order": "none"}, "notes_on_the_results": {"notes": ["The conductivity isn't settled, since at 600 K the calculated widths of its phonons are on average 22.0% of their frequencies, counting none as over 100%, and we trust this perturbation theory only up to 8%. Without four-phonon scattering, whose calculated rates are unsure once they are so high, the mean width would be 11.5%. The fitted force constants give no imaginary phonon.", "Much of the heat would pass by tunnelling between modes, which this method overestimates in a crystal of weakly bound layers, chains or molecules. The solution itself came to 1.29 W/(m K), as a mean over directions. That and the figures below may be far off, and count as no values. In our tests, crystals that were too anharmonic mostly came out at 0.4 to 0.9 times their measured conductivities, but CuI at 4 times. The force constants were fitted to the forces in 102 randomly displaced supercells, with Born charges found by perturbation theory with r²SCAN.", "By direction, the solution came to 1.55 W/(m K) in the plane of a and b, and 0.77 along c. The lowest isn't settled, since much of it is tunnelling between modes, which this method overestimates across weakly bound layers or chains.", "The heat capacity is 2.81 MJ/(m³ K). In displacements as large as classical thermal motion's, the cubic forces are 29% of the harmonic ones. The strongest bonds set that figure, which says little of a loosely held atom. Over all the modes, most of which carry little heat, the phonons' widths are on average 22.0% of their frequencies, and would be 11.5% without four-phonon scattering. Four-phonon collisions make 31% of the scattering of those that carry the heat.", "Half of the heat is carried by phonons below 49 cm⁻¹, and nine tenths below 138, in a spectrum that reaches 629 and whose widest gap runs from 231 to 428. Half is carried by free paths of over 2.8 nm, in modes that hold 1.8% of the heat capacity. Half is carried by phonons that are faster than 4.5 km/s, and half by those that live longer than 0.62 ps. These medians follow whichever modes still carry the heat, so more scattering can raise them.", "By frequency, 19% of the heat is carried below 40 cm⁻¹, and from there, in steps of 20 cm⁻¹, the shares are 43, 12, 7, 6, 3, 3, 1 and 0%, with 5% above 200. By branch, counted from the lowest at each wavevector, the first 6 carry 19, 40, 23, 3, 4 and 2%, and the other 9 together 9%.", "These are the 8 modes with the largest shares of the heat on this mesh of 2,366 wavevectors, each with its number of equivalent wavevectors, its frequency, speed and lifetime, and their joint share: branch 3 at q = (1/13, 0, 1/7), ×8, 38 cm⁻¹, 5.9 km/s, 1.9 ps, 2.6%; branch 2 at q = (2/13, 1/13, 1/7), ×16, 40 cm⁻¹, 5.5 km/s, 1.4 ps, 2.4%; branch 3 at q = (1/13, 0, 0), ×4, 37 cm⁻¹, 6.1 km/s, 2.5 ps, 2.0%; branch 2 at q = (3/13, 1/13, 1/7), ×16, 42 cm⁻¹, 5.3 km/s, 1.3 ps, 2.0%; branch 2 at q = (2/13, 1/13, 2/7), ×16, 43 cm⁻¹, 5.3 km/s, 1.2 ps, 1.8%; branch 3 at q = (1/13, 1/13, 1/7), ×8, 40 cm⁻¹, 4.3 km/s, 2.7 ps, 1.8%; branch 2 at q = (2/13, 1/13, 0), ×8, 39 cm⁻¹, 5.6 km/s, 1.6 ps, 1.5%; branch 2 at q = (3/13, 1/13, 2/7), ×16, 45 cm⁻¹, 5.2 km/s, 1.1 ps, 1.5%. The modes nearest Γ also stand for the longer waves that the mesh misses, so their shares, and those of the lowest frequencies, depend on the mesh. The four-phonon rates are sampled at random, so the lifetime and share of a mode that is scattered mostly that way can be far off.", "It would be 35% higher without four-phonon scattering, the same with one isotope of each element, and the same by relaxation times, which treat every collision as resisting the flow. Tunnelling between modes gives 37% of it, or 0.48 W/(m K), which is left out of the shares of the heat above. Our own correction for the longest sound waves, which phono3py's mesh samples poorly, gives 3% of the conductivity. In grains of 100 nm, whose walls scatter every phonon, it is 1.25 W/(m K), or 97% as much. That includes 0.47 W/(m K) of tunnelling, which was calculated again with the walls' scattering added to the modes' widths. Of the heat in those grains, tunnelling aside, half is carried below 49 cm⁻¹ and nine tenths below 139, and the lowest three branches carry 81%. Tunnelling isn't calculated again for the mean values without four-phonon scattering and with one isotope of each element, but is held at 0.48 W/(m K).", "By the fitted force constants, the lowest optical mode at Γ is 104 cm⁻¹, moving the atoms mostly perpendicular to c, with 78% of its kinetic energy on F (53% on F2 and 25% on F1) and 22% on Pb; and the lowest mode of the waves that double the cell, at the zone-boundary point q = (0, 0, 1), is 21 cm⁻¹, moving the atoms mostly perpendicular to c, with 88% of its kinetic energy on Pb and 12% on F. Under 40 cm⁻¹ the fit can be off by tens of cm⁻¹, and can hide a weak instability. A mode can be low because its atoms are heavy, so these shares needn't show which atom is held most loosely.", "At 600 K its phonons are strongly damped. Heat then also shifts their frequencies, which is left out, and can change the value by a third or more.", "A separate calculation of its harmonic spectrum, by frozen waves, found no imaginary mode at its own wavevectors.", "The remaining notes are on the crystal's structure and ground state.", "The crystal lies 33 meV per atom above another structure of this formula, one from OQMD in space group I4_1/amd."]}, "run_times": {"this_property": ["Drawing of randomly displaced supercells: 1 s on 4 vCPUs (AMD EPYC).", "r²SCAN+rVV10 single point, 102 runs: from 5 s (20 atoms, 2×2×2 k-mesh) to 17 s (30 atoms, 12 k-points) on 4 vCPUs (AMD EPYC), summing to 16 min.", "r²SCAN+rVV10 single point, 4 runs (30 atoms, 16 k-points): 6 to 8 s each on 16 vCPUs (AMD EPYC), summing to 29 s.", "r²SCAN DFPT permittivity and Born charges with their ground state (5 atoms, 200 k-points, further k-points of its own for the field's response): 17 s on 4 vCPUs (AMD EPYC).", "phono3py and FourPhonon, phonon Boltzmann transport with three-phonon scattering and randomly sampled four-phonon processes, after a fit of force constants to given forces (5 atoms, 2,366 three-phonon q-points): 3.3 min on 16 vCPUs (AMD EPYC).", "Together these used 2.1 vCPU-hours."]}}